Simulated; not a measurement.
{"formula": "Cs4YAc3O8", "space_group": "R-3m", "property": "effective masses", "method": {"name": "r²SCAN without spin–orbit coupling or phonons, as the bare bands' conductivity masses, averaged over each edge's carriers at 300 K", "program": "The DFT code and BoltzTraP2 26.3.1", "known_error": "In our tests against HSE06 with spin–orbit coupling, r²SCAN's mean masses were 8% off for the electrons of 12 semiconductors and 13% off for the holes of nine, which were mostly too light."}, "notes": ["A carrier's mass is the harmonic mean over directions.", "The distance to the next band is the least at one k-point, among the states within 0.1 eV of the edge.", "Spin–orbit coupling on its heavy atoms can change the masses markedly.", "The calculated cell is nearly 4 copies of a smaller one. That folds the bands, so the next band can be the same one, brought from another wavevector.", "The remaining notes are on the crystal's structure and ground state.", "The gap in r²SCAN is typically 20 to 30% too narrow, by our tests.", "With spin–orbit coupling a gap in r²SCAN is usually too narrow, so it needn't be nearer the real one than the gap without."], "values": {"electron_mass_mₑ": 0.57, "electron_masses_by_direction_mₑ": {"in the ab plane": 0.51, "along c": 0.72}, "electron_density_of_states_mass_mₑ": 0.91, "effective_density_of_conduction_states_at_300_K_per_cm3": 2.2e+19, "distance_to_the_next_conduction_band_eV": 0.0, "hole_mass_mₑ": 1.4, "hole_masses_by_direction_mₑ": {"in the ab plane": 1.2, "along c": 2.1}, "hole_density_of_states_mass_mₑ": 2.3, "effective_density_of_valence_states_at_300_K_per_cm3": 8.6e+19, "distance_to_the_next_valence_band_eV": 0.0}, "structure": {"cell": {"a": 7.614, "c": 20.787}, "sites": [["Cs", "3a", 0, 0, 0], ["Cs", "9e", 0.5, 0, 0], ["Y", "3b", 0, 0, 0.5], ["Ac", "9d", 0.5, 0, 0.5], ["O", "6c", 0, 0, 0.2255], ["O", "18h", 0.1567, 0.8433, 0.5569]], "relaxed_in": "r²SCAN", "starting_structure": "a calculated one from the Alexandria database"}, "ground_state": {"method": "r²SCAN", "program": "dft", "energy_above_hull_meV_per_atom": 27, "magnetic_order": "none"}, "notes_on_the_results": {"notes": ["Two bands meet at the conduction bottom, to within 5 meV.", "Two bands meet at the valence top, to within 5 meV."]}, "run_times": {"this_property": ["r²SCAN single point with band energies (16 atoms, 3×3×3 k-mesh, bands at 28 k-points): 32 s on 4 vCPUs (Intel Xeon).", "r²SCAN single point with band energies, 4 runs (16 atoms, 3×3×3 k-mesh): from 21 s (bands at 140 k-points) to 52 s (bands at 320 k-points) on 16 vCPUs (Intel Xeon), summing to 2.5 min.", "BoltzTraP2, band interpolation and Boltzmann transport (16 atoms, 10 bands, 232 irreducible k-points): 8 s on 4 vCPUs (AMD EPYC).", "Together these used 42 vCPU-minutes."]}}